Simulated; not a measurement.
{"formula": "LiTlHPO3", "space_group": "C2", "property": "Seebeck coefficient against doping and temperature", "of": {"carriers": "holes"}, "method": {"name": "Boltzmann equation at a constant relaxation time, on r²SCAN's bands with spin–orbit coupling and without rVV10", "program": "The DFT code and BoltzTraP2 26.3.1", "known_error": "In our only tests with gaps over 1 eV in r²SCAN, on three oxides and TiCoSb, whose gaps reach 2.2 eV, it fell short of all 14 measured coefficients, typically by a third."}, "notes": ["BoltzTraP2 interpolated the bands from 369 k-points that symmetry leaves distinct, and misses further points near the edges by about 1 meV.", "Each mass is that of one parabolic band with as many holes and the same conductivity or Seebeck coefficient.", "The values without an axis are for grains of all orientations side by side. In so low a symmetry the axes are the conductivity's principal ones, which are found anew at each doping and temperature.", "While one sign of carrier conducts, the coefficient depends on how the relaxation time changes with energy, and not on its length. The second set of values has scattering in proportion to the density of states, which in doped crystals missed measurements by more, nearly always falling short, and sometimes had the wrong sign.", "Doping only moves the Fermi level in the static crystal's bands, which is crude at 10²¹ per cm³. Phonon drag and polarons are left out, and whether the crystal can be so doped or so heated isn't calculated.", "The remaining notes are on the crystal's structure and ground state.", "The gap in r²SCAN+rVV10 is typically 20 to 30% too narrow, by our tests.", "With spin–orbit coupling a gap in r²SCAN+rVV10 is usually too narrow, so it needn't be nearer the real one than the gap without."], "caution": "Some of these results are doubtful; see the notes after them.", "values": {"net_doping_per_cm3": [1e+18, 1e+19, 1e+20, 1e+21], "seebeck_coefficient_microvolt_per_K": {"300 K": [735, 537, 340, 152], "600 K": [797, 598, 400, 202], "900 K": [823, 624, 426, 226]}, "seebeck_coefficient_with_scattering_by_density_of_states_microvolt_per_K": {"300 K": [689, 492, 298, 135], "600 K": [793, 594, 397, 209], "900 K": [830, 632, 434, 237]}, "seebeck_coefficient_by_axis_microvolt_per_K": {"best conducting": {"300 K": [729, 531, 335, 151], "600 K": [799, 601, 402, 206], "900 K": [827, 628, 430, 230]}, "second": {"300 K": [753, 555, 356, 159], "600 K": [801, 603, 404, 203], "900 K": [823, 624, 426, 225]}, "third": {"300 K": [710, 512, 315, 127], "600 K": [764, 566, 368, 168], "900 K": [790, 592, 393, 193]}}, "conductivity_over_relaxation_time_1e18_per_ohm_m_s": {"300 K": [0.011, 0.11, 1.1, 11], "600 K": [0.01, 0.1, 1.0, 9.7], "900 K": [0.0092, 0.092, 0.91, 8.9]}, "conductivity_over_relaxation_time_by_axis_1e18_per_ohm_m_s": {"best conducting": {"300 K": [0.019, 0.19, 1.8, 17], "600 K": [0.016, 0.16, 1.6, 16], "900 K": [0.015, 0.15, 1.5, 15]}, "second": {"300 K": [0.012, 0.12, 1.2, 12], "600 K": [0.011, 0.11, 1.1, 11], "900 K": [0.01, 0.1, 1.0, 10]}, "third": {"300 K": [0.0037, 0.037, 0.36, 3.1], "600 K": [0.0026, 0.026, 0.26, 2.3], "900 K": [0.002, 0.02, 0.2, 1.8]}}, "fermi_level_below_the_valence_band_top_eV": {"300 K": [-0.16, -0.1, -0.04, 0.04], "600 K": [-0.37, -0.25, -0.13, 0.01], "900 K": [-0.59, -0.41, -0.23, -0.04]}, "conductivity_mass_in_electron_masses": {"300 K": [2.5, 2.5, 2.5, 2.6], "600 K": [2.8, 2.8, 2.8, 2.9], "900 K": [3.1, 3.1, 3.1, 3.2]}, "seebeck_mass_in_electron_masses": {"300 K": [6.5, 6.5, 6.5, 6.2], "600 K": [5.2, 5.2, 5.2, 4.9], "900 K": [4.3, 4.3, 4.2, 4.0]}, "highest_power_factor_over_relaxation_time_1e10_W_per_m_K2_s": {"300 K": 25, "600 K": 40, "900 K": 45}, "doping_at_that_power_factor_per_cm3": {"300 K": 9e+20, "600 K": 1e+21, "900 K": 1e+21}, "seebeck_coefficient_at_that_power_factor_microvolt_per_K": {"300 K": 164, "600 K": 202, "900 K": 226}, "gap_of_these_bands_eV": 4.13}, "structure": {"cell": {"a": 14.194, "b": 5.006, "c": 5.317, "beta": 90.73}, "sites": [["Li", "4c", 0.2483, 0, 0.1843], ["Tl", "4c", 0.0891, 0.0319, 0.7497], ["H", "4c", 0.0568, 0.6013, 0.2177], ["P", "4c", 0.1429, 0.4919, 0.3083], ["O", "4c", 0.1362, 0.1904, 0.268], ["O", "4c", 0.1494, 0.5633, 0.5871], ["O", "4c", 0.2202, 0.6218, 0.1512]], "relaxed_in": "r²SCAN+rVV10", "starting_structure": "a measured one from the Crystallography Open Database"}, "ground_state": {"method": "r²SCAN+rVV10", "program": "dft", "energy_above_hull_meV_per_atom": 1, "magnetic_order": "none"}, "notes_on_the_results": {"notes": ["The bands have a gap of 4.13 eV, against a gap of 4.52 eV without spin–orbit coupling.", "Within 0.3 eV of their top, the valence bands have maxima at a point near k = (0.02, 0, −0.42) (2 valleys), at the zone-boundary point k = (0.5, 0.5, 0) (one valley, 0.02 eV lower) and at the zone-boundary point k = (0, 0, 0.5) (one valley, 0.13 eV lower). Here k is in the reciprocal axes of the conventional cell. Valleys with a barrier of under 15 meV between them count as one.", "The highest power factor is sought among the dopings of 10¹⁷ to 10²¹ per cm³ that give the coefficient the carriers' own sign, and leave the Fermi level within 0.5 eV of the gap. At 600 and 900 K it is still rising at one of those limits."]}, "run_times": {"this_property": ["r²SCAN single point, 2 runs (14 atoms): 11 s (60 k-points) and 19 s (192 k-points) on 4 vCPUs (AMD EPYC).", "r²SCAN single point with band energies, 2 runs (14 atoms, 60 k-points): 8 s (bands at 68 k-points) and 11 s (bands at 110 k-points) on 16 vCPUs (AMD EPYC).", "r²SCAN+SOC single point with band energies, 3 runs (14 atoms, 60 k-points): from 24 s (bands at 57 k-points) to 46 s (bands at 299 k-points) on 16 vCPUs, summing to 1.7 min.", "BoltzTraP2, band interpolation and Boltzmann transport (14 atoms, 16 bands, 369 irreducible k-points): 7 s on 4 vCPUs (AMD EPYC).", "BoltzTraP2, band interpolation and search for valleys (14 atoms, 16 bands, 369 irreducible k-points): 4 s on 4 vCPUs (AMD EPYC).", "Together these used 35 vCPU-minutes."]}}